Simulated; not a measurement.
{"formula": "Ta2W5Mo5", "space_group": "C2/m", "property": "optical response and colour of a metal", "method": {"name": "r²SCAN", "program": "dft", "known_error": "In our tests on 21 metals, its reflectance near 633 nm missed the measured one by 4 percentage points in the median, but by 19 to 28 in copper, TiN and AuAl₂, and in an earlier test by 38 in VN."}, "notes": ["The spectrum is that of independent particles, without local fields or spin–orbit coupling. The free electrons' damping isn't calculated, but taken as 0.1 eV. The transitions between bands are smeared by 0.1 eV, and their lifetimes, which would smooth peaks and dips, are left out.", "A reflectance is a flat surface's at normal incidence, and the colour is that of its mirror reflection in daylight. They and ε are means over polarisations. The film is free-standing and has that mean ε, and the sunlight is AM1.5G. The sphere is far smaller than the wavelength, and a value for a range is a mean over photon energy.", "The lowest plasmon is taken as the first energy at which ε₁ rises through zero with an ε₂ under 2, or under 5 if that zero is sharp. The strongest peak of energy loss can lie far higher. Over 8 eV ε₁ often grazes zero, so the plasmon can be many eV wide, and another zero could have counted. Its energy hasn't been tested against measurement."], "structure": {"cell": {"a": 13.475, "b": 3.18, "c": 10.063, "beta": 116.5}, "sites": [["Ta", "4i", 0.4163, 0, 0.7501], ["W", "2a", 0, 0, 0], ["W", "4i", 0.0857, 0, 0.7502], ["W", "4i", 0.1674, 0, 0.503], ["Mo", "2d", 0, 0.5, 0.5], ["Mo", "4i", 0.2522, 0, 0.2502], ["Mo", "4i", 0.3332, 0, 0.0004]], "relaxed_in": "r²SCAN", "starting_structure": "a calculated one from the Alexandria database"}, "values": {"unscreened_plasma_energy_of_free_electrons_eV": 6.49, "least_unscreened_plasma_energy_over_polarisations_eV": 6.2, "polarisation_of_plasmon_and_onset": "none, as they are those of the mean ε", "lowest_plasmon_eV": 15.34, "interband_onset_eV": null, "reflectance_percent": {"450 nm": 55, "550 nm": 56, "633 nm": 59, "650 nm": 59}, "permittivity_at_633_nm": {"ε1": -0.26, "ε2": 27}, "interband_ε2": {"0.5 eV": 47, "0.75 eV": 29, "1 eV": 33, "1.25 eV": 32, "1.5 eV": 30, "2 eV": 26, "3 eV": 24, "5 eV": 22}, "plasmonic_quality_−ε1/ε2_at_633_nm": 0.01, "colour_CIELAB": {"L*": 80, "a*": 2, "b*": 1, "C*": 2}, "sunlight_absorbed_by_an_opaque_piece_percent": 36, "daylight_through_a_10_nm_film_percent": 17, "width_of_hyperbolic_range_eV": 0.0, "absorption_of_a_small_sphere_in_water_um2_per_um3": {"400 to 700 nm": 10, "700 to 1350 nm": 4.3}, "mean_interband_ε2_from_800_to_2500_nm": 32}, "ground_state": {"method": "r²SCAN", "program": "dft", "energy_above_hull_meV_per_atom": 27, "magnetic_order": "none"}, "notes_on_the_results": {"notes": ["The free electrons' plasma energy is 6.49 eV (6.7 along b, 6.6 at 8° from a and 6.2 nearly perpendicular to the ab plane). The mean ε₁ first rises through zero at 2.03 eV, but with an ε₂ of 26 that is too damped to count as a plasmon. The lowest zero that is sharp, or has little loss, is the plasmon at 15.34 eV.", "The mean ε₂ of the transitions between bands is already over 1 at 0.3 eV, the lowest energy that is looked at, so no onset is given. A clear window, in which it stays under 1 just above the plasmon, is looked for only where the plasmon lies under 5 eV.", "At 633 nm, by axis, ε is −1.1 + 27i nearly perpendicular to the bc plane, −0.73 + 27i at 10° from c and 0.99 + 27i along b.", "The absorption of a small sphere of it in water has no strong, clear peak between 0.5 and 5 eV, but rises to 25 μm² per μm³ by 5 eV. The sphere's plasmon needs ε₁ near −3.5 and a small ε₂.", "From 1.80 eV to 2.11 eV, ε₁ is negative for one polarisation and positive for another, and that is the widest of several such stretches. But to count as hyperbolic it has to be larger in size than ε₂ in both, and no such range is 0.05 eV wide. Within that stretch it comes nearest at 1.95 eV, where ε is −1.1 + 27i at 37° from a and 0.99 + 27i along b."]}, "run_times": {"this_property": ["r²SCAN single point with independent-particle optics (12 atoms, 400 k-points, 203 bands, k·p interpolation between the k-points): 90 s on 16 vCPUs (AMD EPYC)."]}}